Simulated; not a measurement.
{"formula": "Ag3Bi2SnTe6", "space_group": "C2/m", "property": "relaxed structure and formation energy", "method": {"name": "r²SCAN+rVV10", "program": "dft"}, "notes": ["A learned potential took the relaxation's first steps, and DFT finished it. No distortion of lower symmetry was looked for, except any that an order of spins or orbitals brings, so the crystal may be unstable against one.", "The values with spin–orbit coupling rest on a further run, with no atom moved. All the others leave it out. In our tests on four compounds of Pb, formation energies lay 0.12 eV per atom below measured enthalpies on average without the coupling, and 0.03 below with it.", "The hull is built from a list of measured and predicted phases of these elements, in the same method. Most of those were relaxed by a learned potential and then loosely by DFT, which in a few left the potential's cell as it was.", "In our tests the cohesive energies of 22 transition metals missed by 0.4 eV per atom on average, and a compound carries its elements' errors in proportion.", "Without spin–orbit coupling, which lowers free atoms of Tl, Pb, Bi and Po, the cohesive energy is too high.", "The states at the Fermi level are averaged over about 0.1 eV.", "A label such as Ag1 counts that element's sites, in the structure's order.", "Our list of phases has no other structure of this formula, so none was compared."], "structure": {"cell": {"a": 18.736, "b": 4.341, "c": 8.581, "beta": 102.31}, "sites": [["Ag", "2a", 0, 0, 0], ["Ag", "4i", 0.3323, 0, 0.6647], ["Bi", "4i", 0.3344, 0, 0.1675], ["Sn", "2c", 0, 0, 0.5], ["Te", "4i", 0.1627, 0, 0.0955], ["Te", "4i", 0.1695, 0, 0.5732], ["Te", "4i", 0.4948, 0, 0.7564]], "relaxed_in": "r²SCAN+rVV10", "before_relaxation": {"source": "a calculated one from the Alexandria database", "space_group": "C2/m", "cell": {"a": 18.895, "b": 4.4, "c": 8.657, "beta": 101.97}, "sites": [["Ag", "2a", 0, 0, 0], ["Ag", "4i", 0.3321, 0, 0.6652], ["Bi", "4i", 0.3344, 0, 0.1675], ["Sn", "2c", 0, 0, 0.5], ["Te", "4i", 0.1632, 0, 0.0947], ["Te", "4i", 0.1701, 0, 0.5739], ["Te", "4i", 0.4944, 0, 0.7576]]}}, "values": {"formation_energy_eV_per_atom": -0.187, "energy_above_hull_meV_per_atom": 14, "cohesive_energy_eV_per_atom": 2.94, "band_gap_eV": 0.0, "states_at_fermi_level_per_eV_per_atom": 0.18, "unenhanced_sommerfeld_coefficient_mJ_per_K2_per_mol_of_atoms": 0.42, "density_g_per_cm3": 7.92, "volume_Å3_per_atom": 28.41, "magnetic_order": "none", "formation_energy_with_spin_orbit_eV_per_atom": -0.154, "band_gap_with_spin_orbit_eV": 0.0, "states_at_fermi_level_with_spin_orbit_per_eV_per_atom": 0.2, "dimensions_of_bonding": 3, "is_polar": false, "nearest_neighbours_Å": {"Ag–Te": 2.97, "Sn–Te": 3.1, "Bi–Te": 3.12}, "neighbours": {"Ag1 and Ag2": "6 Te at 2.97 to 3.00 Å [AgTe₆ octahedron, angles 86 to 94°]", "Bi": "6 Te (2 at 3.12, 1 at 3.13 and 3 at 3.14 Å) [BiTe₆ octahedron]", "Sn": "6 Te (2 at 3.10 and 4 at 3.11 Å) [SnTe₆ octahedron]", "Te1": "3 Ag at 2.98 Å and 3 Bi at 3.14 Å", "Te2": "3 Ag (2 at 2.97 and 1 at 2.98 Å), 1 Sn at 3.10 Å and 2 Bi at 3.12 Å", "Te3": "3 Ag (1 at 2.98 and 2 at 3.00 Å), 2 Sn at 3.11 Å and 1 Bi at 3.13 Å"}, "lowest_mixture_of_other_formulas": [{"formula": "Bi2Te3", "space_group": "R-3m", "share_of_atoms": 0.417, "formation_energy_eV_per_atom": -0.268, "structure_is_from": "the Materials Project"}, {"formula": "AgSnTe2", "space_group": "R-3m", "share_of_atoms": 0.333, "formation_energy_eV_per_atom": -0.208, "structure_is_by_analogy": true}, {"formula": "Ag2Te", "space_group": "P2_1/c", "share_of_atoms": 0.25, "formation_energy_eV_per_atom": -0.081, "structure_is_from": "the Materials Project"}], "energy_above_that_mixture_meV_per_atom": 14}, "notes_on_the_results": {"notes": ["Through its 6 Te, Ag1 shares edges with 6 Ag, 4 Bi and 2 Sn, and corners with 2 Bi and 4 Sn. Through its 6 Te, Ag2 shares edges with 6 Ag, 4 Bi and 2 Sn, and corners with 5 Bi and 1 Sn. Through its 6 Te, Bi shares edges with 6 Ag, 4 Bi and 2 Sn, and corners with 6 Ag. Through its 6 Te, Sn shares edges with 6 Ag, 4 Bi and 2 Sn, and corners with 6 Ag.", "The formation energy is relative to fcc Ag, rhombohedral Bi, grey Sn and trigonal Te.", "No lower state came from starting with parallel spins."], "on_the_method": {"known_error": "On compounds with a large volume per atom in our tests, it missed measured formation enthalpies by 0.06 eV per atom and volumes by 1.7% on average. Its competing phases and elements may have used any of our builds. Put on one zero, their energies agreed within 0.13 meV per atom in nine of ten, but about one magnetic run in fifty ended in another state."}}, "run_times": {"relaxation_and_ground_state": ["The learned potential PET-MAD, first guess at the structure, which DFT may not use (12 atoms): 15 s on 4 vCPUs (Intel Xeon).", "r²SCAN+rVV10 single point (12 atoms, 36 k-points, spin-polarised): 28 s on 4 vCPUs (Intel Xeon).", "r²SCAN+rVV10 single point, 4 runs (12 atoms): from 9 s (96 k-points, spin-polarised, light settings) to 46 s (288 k-points) on 16 vCPUs, summing to 85 s.", "r²SCAN+rVV10 relaxation (12 atoms, 120 k-points, 6 steps): 11 s on 16 vCPUs (AMD EPYC).", "r²SCAN+rVV10 single point with band energies (12 atoms, 162 k-points, bands at 204 k-points): 46 s on 16 vCPUs (Intel Xeon).", "r²SCAN+rVV10 single point with density of states (12 atoms, 64 k-points, 512-point k-mesh for the density of states): 10 s on 16 vCPUs (AMD EPYC).", "r²SCAN+rVV10+SOC single point with density of states (12 atoms, 64 k-points, 512-point k-mesh for the density of states): 46 s on 16 vCPUs (AMD EPYC).", "Together these used 56 vCPU-minutes."]}}